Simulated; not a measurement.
{"formula": "Ag2PdF6", "space_group": "P4_2/mnm", "property": "orbital make-up of the electronic states", "method": {"name": "r²SCAN, with Löwdin's projections of the states", "program": "our DFT code", "known_error": "In our tests on 61 crystals, our DFT code and VASP agreed within 0.05 eV on a centre and 1 point on a share nine times in ten, but another choice of orbitals often changes a share by 10 to 60% of itself, and typically moves a centre by 0.1 eV, or by 0.3 for an early metal's d and 0.7 for a metal's p."}, "notes": ["Our DFT code projects the states on free atoms' orbitals, made orthogonal by Löwdin's method, and our own script averages over energy, so counts and shares are approximate.", "A shell's centre is the mean energy of the middle 80% of its filled states, over all its element's atoms, and its marks are the means around their 10% and 90% points. Its count includes its share of the bonds, so a formally empty shell has one too.", "What a shell has below the lowest energy that is counted, as in the 2s bands of N, O and F, is left out, so its count can be short.", "Energies are from the valence-band top, and states are counted down to −12 eV. A shell may have gaps between its marks, so its centre is a mean and needn't be a level. Weight in a distant band can pull a mark far out, and the centre too.", "The shares of the highest filled and the lowest empty state are means over any states that are degenerate with them. Those within 0.3 eV can differ, since a flatter band nearby can outweigh that state.", "The rest of the states lies in shells that aren't named, such as most elements' outer s, or in no orbital, as between the atoms. Most metals' empty p shells aren't projected on, so their neighbours' counts and shares take in part of that weight.", "The remaining notes are on the crystal's structure and ground state.", "r²SCAN puts Cu's and Ag's filled d levels too high, so such a compound's gap is typically 1 to 2 eV too narrow, and can close."], "values": {"filled_shells": {"Ag 4d": {"electrons_per_atom": 9.8, "centre_eV": -1.03, "lower_mark_eV": -3.0, "upper_mark_eV": -0.2}, "Pd 4d": {"electrons_per_atom": 7.7, "centre_eV": -3.85, "lower_mark_eV": -6.8, "upper_mark_eV": -1.1}, "F 2p": {"electrons_per_atom": 5.6, "centre_eV": -4.15, "lower_mark_eV": -6.2, "upper_mark_eV": -1.8}}, "shares_within_0.3_eV_of_the_valence_band_top_percent": {"Ag 4d": 72, "F 2p": 22, "Pd 4d": 4, "the rest": 2}, "shares_within_0.3_eV_of_the_conduction_band_bottom_percent": {"Pd 4d": 51, "F 2p": 37, "Ag 4d": 5, "the rest": 8}, "shares_of_the_highest_filled_state_percent": {"Ag 4d": 69, "F 2p": 26, "Pd 4d": 4, "the rest": 2}, "shares_of_the_lowest_empty_state_percent": {"Pd 4d": 53, "F 2p": 32, "Ag 4d": 3, "the rest": 12}}, "structure": {"cell": {"a": 5.101, "c": 10.359}, "sites": [["Ag", "4e", 0, 0, 0.3374], ["Pd", "2a", 0, 0, 0], ["F", "4f", 0.2701, 0.2701, 0], ["F", "8j", 0.3173, 0.3173, 0.3606]], "relaxed_in": "r²SCAN", "starting_structure": "a calculated one from the Open Quantum Materials Database"}, "ground_state": {"method": "r²SCAN", "program": "our DFT code", "energy_above_hull_meV_per_atom": 0, "magnetic_order": "none"}, "notes_on_the_results": {"notes": ["The remaining notes are on the crystal's structure and ground state.", "An estimate puts this formula's other structure higher. It rests on a stored DFT result in ABINIT's r²SCAN, shifted by a fit to the scale of our DFT code's r²SCAN. Only the shift depends on a structure that a learned potential relaxed."]}, "run_times": {"this_property": ["Our DFT code, r²SCAN single point with density of states (18 atoms, 75 k-points, 726-point k-mesh for the density of states): 16 s on 16 vCPUs (AMD EPYC)."]}}